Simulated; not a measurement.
{"formula": "NiMnTe6", "space_group": "R-3", "property": "altermagnetism and spin splitting", "method": {"name": "r²SCAN", "program": "dft", "known_error": "Its classing of a given order agreed with a second analysis for all 137 antiferromagnets in our tests, so it is as sure as the calculated order and structure."}, "notes": ["These values belong to the calculated collinear order, which may well not be the real one, and another order would have others.", "In the calculated order, spins are opposed in all of the Mn–Mn pairs at 6.51 Å and in none at 6.74 Å. The real crystal's pattern can be another.", "The values leave out spin–orbit coupling.", "The remaining notes are on the crystal's structure and ground state.", "r²SCAN can give a metal moments that are too large, or that the real one lacks, and can choose the wrong order."], "structure": {"cell": {"a": 6.736, "c": 15.662}, "sites": [["Ni", "3a", 0, 0, 0], ["Mn", "3b", 0, 0, 0.5], ["Te", "18f", 0.0208, 0.3227, 0.7522]], "relaxed_in": "r²SCAN", "starting_structure": "a calculated one from the Alexandria database"}, "values": {"is_altermagnet": false, "largest_spin_moment_within_a_sphere_μB": 3.69}, "ground_state": {"method": "r²SCAN", "program": "dft", "energy_above_hull_meV_per_atom": 151, "magnetic_order": "antiferromagnetic"}, "notes_on_the_results": {"notes": ["It isn't an altermagnet, since a translation takes one spin's atoms to the other's, which makes the two spins' bands the same at every k-point. None of the orders that were searched is one."]}}